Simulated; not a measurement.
{"formula": "SrCuTeF", "space_group": "P4/nmm", "property": "point defect", "of": {"defect": "La on Sr's site"}, "method": {"name": "r²SCAN supercell at one k-point, searched from several starting structures in PBEsol, corrected for its size, and set against HSE06's band edges", "program": "VASP 6.6.1, with our DFT code for the band edges and the permittivity, and pydefect 0.10.1 for the correction", "known_error": "Twenty donors' levels were 0.15 eV from measured ones on average, but the seven deeper than 0.1 eV were 0.4 off and the worst 1.4; formation energies were 0.5 eV off for Schottky and Frenkel pairs, nearly all in halides, and a like calculation of neutral oxygen vacancies was 0.8 eV off."}, "notes": ["Charges from +1 to −3 were calculated, in a supercell of 48 atoms whose images lie 9.5 Å apart. There, at one mean-value k-point, away from Γ, VASP relaxed 16 defect structures with PBEsol, and then, with r²SCAN, the best at each charge that the defect held. A relaxation stops, often at its first step in the second functional, once it is predicted to gain under 4 meV more in the first or 8 meV in the second, and that gain is counted. One that runs out of steps may have up to 50 meV left. The size correction (after Kumagai and Oba) uses a static permittivity of 12.1 to 13.1 by axis.", "The band edges are HSE06's, by our DFT code, 2.5 eV apart. Aligned by the mean electrostatic potential, HSE06's valence-band top lies 0.51 eV below r²SCAN's, and its conduction-band bottom 0.20 eV above r²SCAN's, whose gap is 1.84 eV with the supercell's settings. These values leave out spin–orbit coupling, which narrows the ground state's gap by 0.15 eV. Unless it is said below, a deep level stays put while those edges move, so its depth changes by that edge's shift.", "Only the nearest neighbours are listed, so longer bonds may be left out.", "The remaining notes are on the crystal's structure and ground state.", "r²SCAN puts Cu's and Ag's filled d levels too high, so such a compound's gap is typically 0.6 to 1.1 eV too narrow, and can close.", "With spin–orbit coupling a gap in r²SCAN is usually too narrow, so it needn't be nearer the real one than the gap without."], "caution": "Some of these results are doubtful; see the notes after them.", "values": {"stable_charges": null, "transition_levels": null, "formation_energy_with_fermi_level_at_valence_band_top_eV": null, "formation_energy_with_fermi_level_in_mid_gap_eV": null}, "structure": {"origin_choice": 2, "cell": {"a": 4.24, "c": 9.206}, "sites": [["Sr", "2c", 0.25, 0.25, 0.3542], ["Cu", "2a", 0.75, 0.25, 0], ["Te", "2c", 0.25, 0.25, 0.8262], ["F", "2b", 0.75, 0.25, 0.5]], "relaxed_in": "r²SCAN", "starting_structure": "a calculated one from the Materials Project"}, "ground_state": {"method": "r²SCAN", "program": "our DFT code", "energy_above_hull_meV_per_atom": 11, "magnetic_order": "none"}, "notes_on_the_results": {"notes": ["The defect's levels aren't settled, since at a charge of −3 the whole cell rearranged. Started from the same rearrangement, the perfect supercell gains nothing that matters in PBEsol, so the rearrangement is the defect's own, and reaches too far for this cell.", "The study goes on without counting those runs of the defect, so none of the numbers below is settled. That leaves no calculated state at a charge of −3, though one there may be stable. It may lie far lower, so any formation energy below may be far too high, and any charge beyond those that were calculated is a guess. As the Fermi level rises through the gap, the defect's charge goes from +1 to 0, then −1. (+1/0) lies 1.73 eV above the valence-band top and 0.81 eV below the conduction-band bottom: its electron traps itself on a single La (one with 4 F and 4 Te neighbours). That comes from the closed shell's own orbital, counted from the band edge, which avoids the self-interaction that spreads such a carrier. This level moves with that edge, so HSE06's shift is no part of its depth. (0/−1) isn't settled: it comes out 2.02 eV above the valence-band top and 0.53 eV below the conduction-band bottom, but would move towards the trapped electron's level by as much as that one is too deep. The crossing (+1/−1) doesn't depend on that, and lies 1.87 eV above the valence-band top. A missing state could only deepen the donor level.", "At a charge of +1, it has 4 F at 2.47 Å and 4 Te at 3.36 Å, where Sr had 4 F at 2.51 Å and 4 Te at 3.43 Å. At a charge of −1, it has 4 F at 2.47 to 2.55 Å, 2 Cu at 2.92 to 2.98 Å and 4 Te at 3.43 to 3.50 Å, where Sr had 4 F at 2.51 Å and 4 Te at 3.43 Å, and 2 Cu atoms have moved 1.0 to 1.1 Å towards the defect's site. At a charge of 0 the defect has the trapped electron. 96% of its orbital is on one La. The La's 4 bonds to F, of 2.47 Å, lengthen by 0.07 Å, and its 4 bonds to Te, of 3.36 Å, lengthen by between 0.06 and 0.11 Å.", "Formation energy, not settled: 1.37 eV with the Fermi level in mid-gap (0.09 eV at the valence-band top and 1.30 eV at the conduction-band bottom), under the conditions of growth that favour the defect most, with chemical potentials, counted from the elements at 0 K, of −4.74 eV for La and −3.86 eV for Sr, in equilibrium with elemental Cu, solid Cu₇Te₄ from OQMD, solid SrF₂ from the Materials Project, solid SrTe from the Materials Project and solid LaF₃ from the Materials Project. These energies put the crystal 11 meV per atom above its competing phases of other formulas, which is within the functional's error, so it is taken as level with them, which narrows the chemical potentials' range or fixes them.", "At a charge of 0 the defect can capture a hole from the valence-band top, which frees 1.73 eV. Its luminescence isn't settled, since its levels aren't, so these numbers are only for information. The atoms then move, by 2.4 amu^½ Å in mass-weighted distance, and give 0.37 eV to phonons, so the emission peaks at 1.36 eV. Of that relaxation, 0.16 eV is the correction for the cell's size, mostly for the ions' polarisation beyond it. The motion and its forces are only those within the cell. By the forces that set off that motion, the phonons' mean energy is 28 meV, and so the Huang–Rhys factor is 13. That makes the band 0.24 eV wide at half its height in the cold, and 0.34 eV at 300 K. The two states' parabolas cross 1.3 eV up, which is the classical barrier to capture without light. Any error in HSE06's gap passes into these energies.", "At a charge of −3 at least one starting structure didn't settle, or rearranged the whole cell, and is left out. Where La has a partly filled d or f shell, its levels are less sure, since r²SCAN misplaces such a shell.", "These further numbers aren't settled. A state at a charge of −3 isn't counted, since the whole cell rearranged. If it is counted, then by r²SCAN's own states, at +1, 0, −1 and −3, without the trapped one, (−1/−3) lies 0.16 eV below the conduction-band bottom."]}, "run_times": {"this_property": ["Our DFT code, r²SCAN single point (8 atoms, 64 k-points): 6 s on 4 vCPUs (AMD EPYC).", "Our DFT code, HSE06 single point (8 atoms, 64 k-points): 17 s on 16 vCPUs (AMD EPYC).", "Our DFT code, r²SCAN single point with band energies (8 atoms, 128 k-points, bands at 4 k-points): 9 s on 4 vCPUs (AMD EPYC).", "Our DFT code, r²SCAN DFPT Γ-point phonons, permittivity and Born charges with their ground state (8 atoms, 100 k-points, further k-points of its own for the field's response): 28 s on 16 vCPUs (AMD EPYC).", "pydefect, finite-size charge corrections, 22 runs: 2 to 4 s each on 4 vCPUs (AMD EPYC), summing to 58 s.", "Its runs, timed or not, include those on the perfect crystal, and any on an element, but not those behind its hull of competing phases."]}}